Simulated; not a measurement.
{"formula": "MnO", "space_group": "Fm-3m", "property": "a first look at the mean thermal expansion and, from orthorhombic up, each axis's", "method": {"name": "quasi-harmonic phonons in a learned potential, starting from the crystal as relaxed in r²SCAN+U (U = 1.7 eV on Mn)", "program": "the learned potential PET-OMat", "settings": {"potential": "PET-OMat"}, "run_in": "PET-OMat", "by_quantity": ["bulk modulus: PET-OMat, Reuss's bound at 300 K, on a structure that the potential relaxed and DFT didn't", "Grüneisen parameter, linear thermal expansion: PET-OMat, quasi-harmonic to first order, on a structure that the potential relaxed and DFT didn't, at 300 K", "heat capacity: PET-OMat, quasi-harmonic to first order, at constant pressure, on a structure that the potential relaxed and DFT didn't, at 300 K", "mean linear thermal expansion: PET-OMat, quasi-harmonic to first order, on a structure that the potential relaxed and DFT didn't"], "in_general": "The potential, not DFT, relaxes the crystal, whose phonons are calculated with it pulled and pushed. Grüneisen's relation gives the expansion, at the volume of 0 K. A potential's phonons can change erratically with strain. Which axis expands most is often wrong. The potential gives the forces and stresses. Our own scripts relax the crystal and take its compliance and force constants by finite differences, phonopy interpolates those, and the scripts sum over the modes.", "caveats": ["This first-order formula was chosen here over the full quasi-harmonic one because it matched measured expansions better, and this crystal may have been among those compared."]}, "structure": {"cell": {"a": 4.442}, "sites": [["Mn", "4a", 0, 0, 0], ["O", "4b", 0.5, 0.5, 0.5]], "relaxed_in": "r²SCAN+U (U = 1.7 eV on Mn)", "starting_structure": "a measured one from the Crystallography Open Database"}, "values": {"mean_linear_thermal_expansion_at_300_K_by_a_learned_potential_in_10⁻⁶/K": 13.6, "mean_linear_thermal_expansion_from_300_to_1000_K_by_a_learned_potential_in_10⁻⁶/K": 14.9, "mean_Grüneisen_parameter_at_300_K_by_a_learned_potential": 1.82, "thermal_pressure_coefficient_at_300_K_by_a_learned_potential_in_MPa/K": 5.64, "Reuss_bulk_modulus_at_300_K_by_a_learned_potential_in_GPa": "134.5 (and 143.9 at 0 K without vibrations)", "heat_capacity_at_constant_pressure_at_300_K_by_a_learned_potential_in_J/(K·mol_of_atoms)": 22.1, "thermal_expansion_along_a_at_300_K_by_a_learned_potential_in_10⁻⁶/K": 13.6, "thermal_expansion_along_b_at_300_K_by_a_learned_potential_in_10⁻⁶/K": 13.6, "thermal_expansion_along_c_at_300_K_by_a_learned_potential_in_10⁻⁶/K": 13.6}, "notes_on_the_results": {"notes": ["Thermal expansion, quasi-harmonic to first order, in the learned potential PET-OMat, which learned PBE. The potential itself relaxed the crystal, to 11.51 Å³ per atom, and every value here is for that structure, which DFT didn't relax. The phonons are on a dense mesh, with the crystal pulled and pushed a little. It leaves out electrons, spins, defects, melting and other changes of phase, and any anharmonicity beyond the modes' shift with strain. PET-OMat learned the oxides and fluorides of Mn with a Hubbard U. PET-OMat takes no spins as input, and learned mostly from parallel ones.", "At 300 K the mean linear coefficient is 13.6 × 10⁻⁶/K. The mean coefficient is 6.2 at 100 K, 11.6 at 200 K, 14.4 at 400 K, 14.8 at 500 K, 15.1 at 700 K and 15.3 at 1000 K, and averages 14.9 from 300 to 1000 K. The modes and the stiffness are kept as at 0 K, so a real crystal's coefficient usually rises further when hot.", "At 300 K the coefficient is the mean Grüneisen parameter, 1.82, times the heat capacity, 3.10 J/(K cm³), over three times the bulk modulus, 138.8 GPa by Reuss's bound, all at the volume that zero-point motion gives at 0 K. The first two multiply to the thermal pressure coefficient, by which the pressure rises at fixed volume: 5.64 MPa/K.", "The lower half of the modes, at 173 cm⁻¹ on average and with 88% of their kinetic energy on Mn, have a Grüneisen parameter of 1.68, and add 6.8 × 10⁻⁶/K to the mean coefficient. For the upper half (347 cm⁻¹, 88% on O) those are 1.99 and 6.8.", "Zero-point motion changes the static crystal's volume by +0.86%, and warming to 300 K by a further +0.73%. That takes the bulk modulus from the static crystal's 143.9 GPa to 134.5. The heat capacity at 300 K is 21.6 J/(K·mol of atoms) at constant volume, and 22.1 at constant pressure."]}, "run_times": {"this_calculation": ["The learned potential PET-OMat, relaxation (2 atoms): 20 s on 4 vCPUs (AMD EPYC).", "The learned potential PET-OMat, relaxation, and quasi-harmonic phonons in supercells (2-atom unit cell): 47 s on 4 vCPUs (AMD EPYC).", "Together these used 4.5 vCPU-minutes."]}}